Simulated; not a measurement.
{"formula": "LiHP2O6", "space_group": "C2/c", "property": "Bader charges", "method": {"name": "r²SCAN, with Bader's analysis of the density", "program": "our DFT code", "known_error": "In our tests on over 100 crystals, our DFT code's and VASP's mean charges of an element differed by 0.01 e in the median, and by about 0.3 e at most, in perchlorates, where our DFT code's match a calculation with all the electrons."}, "notes": ["Sites are numbered by element in the order of the structure's list, and are given only where an element's atoms differ by 0.05 e or more.", "A Bader charge is not an oxidation state: in a salt it's usually smaller, and in an alloy it also counts how the atoms share the space.", "Our own script averages the atoms' charges, and gives any maximum of the density on a bond between two like atoms of a non-metal or metalloid to those atoms.", "The remaining notes are on the crystal's structure and ground state.", "The gap in r²SCAN is typically 20 to 30% too narrow, by our tests."], "values": {"mean_charges_e": {"Li": 0.92, "H": 0.69, "P": 3.88, "O": -1.56}, "charges_of_unlike_sites_e": {"O1": -1.52, "O2": -1.56, "O3": -1.61}, "mean_basin_volumes_Å3": {"Li": 3.2, "H": 1.1, "P": 2.9, "O": 17.2}}, "structure": {"cell": {"a": 10.274, "b": 10.514, "c": 4.658, "beta": 109.93}, "sites": [["Li", "4e", 0, 0.198, 0.25], ["H", "4e", 0, 0.6795, 0.25], ["P", "8f", 0.195, 0.4126, 0.6493], ["O", "8f", 0.0809, 0.3162, 0.617], ["O", "8f", 0.1608, 0.1284, 0.2114], ["O", "8f", 0.1601, 0.4636, 0.3079]], "relaxed_in": "r²SCAN", "starting_structure": "a calculated one from the Alexandria database"}, "ground_state": {"method": "r²SCAN", "program": "our DFT code", "energy_above_hull_meV_per_atom": 18, "magnetic_order": "none"}, "notes_on_the_results": {"notes": ["The basins leave out 4% of the cell, where the density is under 0.001 electrons per bohr³."]}, "run_times": {"this_property": ["Our DFT code, r²SCAN single point with Bader charges (20 atoms, 168 k-points): 14 s on 16 vCPUs (AMD EPYC)."]}}